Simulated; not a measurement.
{"material": "amorphous SiO₂/largely crystalline HfO₂ with an oxide layer of 50% Ga and 50% Ta", "family": "dipole layers between amorphous silica and largely crystalline hafnia", "design": {"dopant": "Ta", "codopant": "Ga", "share": 50}, "added_cations_1e14_per_cm2": {"Ga": 3.63, "Ta": 3.63}, "method": "Learned potentials made this structure. NEP89 quenched the two films, and PET-MAD relaxed them, and then, with every mass set to 25 u, melted the middle of the stack at 5000 K, held it at 3200 K for 4.5 ps, cooled it to 1400 K in 9 ps and then to 100 K, and relaxed it. r²SCAN at 500 eV (PAW, Γ point, dipole correction) then relaxed it for up to 12 steps, towards 0.12 eV/Å. Atoms tagged 0 stayed where the potentials put them, and those tagged 2 moved as one body. The undoped stacks' and crystalline oxides' values were calculated beforehand in the DFT code, with the same PAW files. A threshold shift is the vacuum step of a blank, which is the same stack with a layer of HfO₂, less this stack's.", "check_against_measurements": "This method missed its check: for six elements, differences between mean shifts were 0.32 V off, where 0.25 was allowed and predicting no change gives 0.44. That supports a large change's direction, and not its size. The other quantities are unchecked. No measured shift was compared for Ga.", "limits": "There is no silicon channel, gate metal or fixed charge, and the layer was put at the interface by hand. The potentials have no explicit long-range electrostatics. PET-MAD's energies favour large dipoles more than r²SCAN's do, so it probably exaggerates differences between layers. The slab's free faces can set its gap. The melt's height is fixed by an assumed volume for each oxide, which the added thickness mostly repeats.", "note": "This is one small glass. Its step scatters from glass to glass by 0.6 to 1.2 V, depending on the layer, so only the mean of many is a prediction. A state's shares are as the DFT code divides it among the atoms, and another division would give other shares.", "zero_of_the_shifts": "The blank only adds HfO₂ to HfO₂, which should shift nothing, yet its vacuum step lies 0.26 ± 0.05 V from that of the stack with no layer, for an unknown cause. So the zero of these shifts is unsure by about that much, and those from the blank were mostly more negative than the measured ones.", "threshold_shift_of_all_cells_V": {"mean": 0.022, "standard_error": 0.058, "cells": 127, "mean_from_the_stack_with_no_layer": 0.29}, "r2SCAN": {"vacuum_step_hafnia_less_silica_eV": -1.942, "slab_gap_eV": 3.888, "highest_filled_state_shares": {"O": 0.95, "Si": 0.0, "Hf": 0.04, "Ta": 0.01, "Ga": 0.0}, "lowest_empty_state_shares": {"O": 0.47, "Si": 0.01, "Hf": 0.08, "Ta": 0.19, "Ga": 0.24}, "threshold_shift_V": 1.208, "largest_force_left_eV_per_angstrom": 0.097, "dopants": {"Ga": {"effective_coordination_number": 3.67, "oxygen_bond_angstrom": 1.858, "share_of_its_oxygens_on_Si": 0.46, "share_of_its_oxygens_on_Hf": 0.62}, "Ta": {"effective_coordination_number": 5.09, "oxygen_bond_angstrom": 1.949, "share_of_its_oxygens_on_Si": 0.04, "share_of_its_oxygens_on_Hf": 0.96}}, "Si_O_Si_bridges": 42, "oxygens_on_one_Si": 12, "O_O_bonds": 0}, "structure_from_the_learned_potentials": {"cell_angstrom": [10.5, 10.5, 29.0], "elements": "O O Si O O O O O O O Si O O O Si Si O O Si Si O O Si Si O O Si O Si Si O Si Si Si Si Si O Si Si O Si O Si O O O O O Si O O O O O O Si O O O O O O O Si O O Si O O O O O O Hf Hf Hf O O O Hf O O O O O Hf O O O Hf Hf Hf O O O Hf O O O O O Hf O O O O O O O Hf O O O O Hf O Hf O O Hf Hf O O O Hf O O O O O Hf O Hf Hf Hf Hf O Hf O O O Hf O Hf O O O O Ta O O O Ga O O O Ta Ta Ga Ga O O Ta O O O O Ga", "tags": "101000101101001011110110100000111000111111111010111100001000001000010111221122212111221111121222212112122121221211111212211122222221111211122221111111111111111111111111", "positions_angstrom": [[8.483, 8.857, 9.918], [10.096, 2.97, 5.994], [1.199, 9.724, 11.267], [10.276, 7.886, 8.117], [8.275, 9.634, 7.473], [0.673, 5.413, 7.235], [8.218, 4.719, 10.345], [6.567, 9.819, 5.329], [1.174, 6.297, 9.651], [5.117, 2.883, 14.199], [7.968, 6.648, 6.343], [6.498, 6.012, 13.025], [10.433, 0.871, 7.538], [6.603, 4.826, 8.335], [6.463, 7.189, 11.882], [10.237, 1.318, 5.983], [5.254, 10.252, 18.068], [6.48, 1.486, 12.07], [8.074, 1.496, 11.942], [2.231, 5.553, 10.632], [8.426, 7.992, 5.487], [1.439, 5.441, 12.043], [1.307, 1.538, 13.437], [3.906, 7.888, 7.893], [3.476, 6.531, 10.918], [9.047, 0.356, 5.359], [1.273, 0.52, 8.369], [5.052, 3.951, 6.513], [8.095, 9.594, 5.861], [8.754, 8.41, 8.425], [5.748, 3.958, 10.769], [3.848, 8.097, 10.928], [3.097, 2.642, 9.599], [2.573, 0.771, 5.829], [4.541, 2.48, 6.964], [5.128, 10.182, 5.994], [2.64, 9.025, 11.512], [3.783, 7.643, 15.219], [8.88, 8.996, 11.47], [7.909, 7.921, 12.23], [6.673, 4.984, 9.948], [5.19, 8.215, 11.88], [0.329, 4.318, 12.331], [2.757, 4.203, 9.902], [10.293, 1.584, 17.924], [2.347, 10.496, 7.265], [0.4, 1.43, 14.882], [4.578, 6.407, 7.744], [9.208, 3.503, 9.96], [0.004, 3.728, 10.87], [6.412, 6.521, 10.413], [8.543, 2.107, 10.478], [7.896, 7.128, 7.912], [5.435, 1.147, 6.676], [3.135, 2.264, 6.168], [9.962, 4.317, 6.956], [8.585, 10.461, 12.023], [4.354, 2.448, 8.57], [2.32, 7.533, 7.654], [6.473, 6.124, 5.985], [8.878, 5.3, 6.233], [1.109, 0.936, 5.148], [4.119, 8.517, 9.38], [0.96, 6.769, 8.129], [9.624, 3.639, 8.403], [4.681, 8.892, 6.879], [5.628, 5.337, 7.136], [1.791, 1.947, 8.953], [3.78, 10.468, 5.07], [10.469, 8.703, 11.635], [7.957, 0.09, 16.714], [1.054, 10.079, 9.672], [5.822, 5.67, 21.92], [7.077, 2.168, 23.501], [3.434, 0.644, 18.512], [6.183, 6.307, 16.727], [8.545, 5.672, 22.106], [5.823, 2.169, 21.919], [5.785, 0.419, 23.876], [1.375, 2.448, 16.587], [5.783, 7.425, 23.875], [1.984, 0.509, 20.022], [5.321, 4.641, 15.872], [7.654, 9.372, 19.154], [0.53, 3.921, 23.868], [9.661, 7.42, 22.394], [3.647, 4.174, 12.71], [2.548, 3.713, 15.58], [9.927, 0.419, 20.24], [3.379, 7.042, 18.602], [4.935, 2.718, 12.05], [7.079, 9.167, 23.501], [5.037, 2.311, 17.959], [3.297, 2.171, 22.115], [5.826, 9.166, 21.918], [9.66, 3.92, 22.393], [0.531, 0.42, 23.868], [8.732, 2.329, 13.178], [8.547, 9.17, 22.107], [2.151, 2.481, 18.461], [7.719, 2.708, 15.928], [4.409, 7.423, 22.406], [10.06, 9.139, 18.325], [8.227, 7.419, 23.924], [2.972, 3.921, 23.927], [7.08, 7.14, 20.02], [5.784, 3.923, 23.876], [4.735, 3.984, 20.355], [8.224, 3.92, 23.92], [1.822, 9.169, 23.501], [7.221, 3.94, 19.99], [0.53, 7.42, 23.868], [5.014, 5.575, 18.355], [10.411, 3.967, 20.143], [0.661, 2.048, 19.787], [7.95, 5.61, 15.51], [5.935, 2.338, 19.793], [0.573, 5.664, 21.911], [7.625, 1.48, 19.159], [1.823, 5.668, 23.5], [7.079, 5.67, 23.501], [2.785, 9.155, 18.612], [5.448, 7.921, 17.946], [2.696, 0.841, 16.583], [9.66, 0.421, 22.395], [3.295, 9.173, 22.115], [2.971, 0.421, 23.93], [3.296, 5.672, 22.114], [0.57, 2.168, 21.913], [8.226, 0.419, 23.923], [4.411, 0.421, 22.406], [9.875, 7.341, 20.272], [8.562, 7.528, 18.636], [0.989, 9.2, 19.799], [6.286, 9.404, 16.601], [4.412, 3.923, 22.404], [4.548, 7.42, 20.305], [5.825, 2.481, 16.046], [5.355, 0.48, 15.5], [0.572, 9.166, 21.913], [8.543, 2.17, 22.107], [1.824, 2.17, 23.499], [2.969, 7.421, 23.928], [5.749, 9.022, 19.736], [9.648, 4.981, 13.21], [2.143, 5.33, 18.781], [0.95, 0.52, 12.23], [10.06, 6.021, 18.076], [0.625, 5.751, 19.717], [3.637, 6.361, 14.241], [4.782, 0.495, 20.276], [3.545, 1.885, 10.95], [8.087, 5.596, 13.72], [7.698, 7.885, 16.816], [2.858, 1.323, 13.805], [5.433, 7.879, 15.388], [3.86, 4.487, 14.489], [6.137, 5.424, 19.892], [3.557, 0.202, 15.034], [9.03, 4.928, 16.872], [1.019, 3.089, 13.118], [3.225, 7.092, 16.631], [8.826, 0.319, 18.348], [7.588, 5.569, 18.05], [3.126, 8.996, 14.702], [1.811, 7.353, 20.016], [10.162, 3.68, 16.131], [9.235, 2.467, 14.909]]}, "structure_after_r2SCAN": {"cell_angstrom": [10.5, 10.5, 29.0], "elements": "O O Si O O O O O O O Si O O O Si Si O O Si Si O O Si Si O O Si O Si Si O Si Si Si Si Si O Si Si O Si O Si O O O O O Si O O O O O O Si O O O O O O O Si O O Si O O O O O O Hf Hf Hf O O O Hf O O O O O Hf O O O Hf Hf Hf O O O Hf O O O O O Hf O O O O O O O Hf O O O O Hf O Hf O O Hf Hf O O O Hf O O O O O Hf O Hf Hf Hf Hf O Hf O O O Hf O Hf O O O O Ta O O O Ga O O O Ta Ta Ga Ga O O Ta O O O O Ga", "tags": "101000101101001011110110100000111000111111111010111100001000001000010111221122212111221111121222212112122121221211111212211122222221111211122221111111111111111111111111", "positions_angstrom": [[8.518, 8.804, 9.944], [10.096, 2.97, 5.994], [1.325, 9.709, 11.268], [10.276, 7.886, 8.117], [8.275, 9.634, 7.473], [0.673, 5.413, 7.235], [8.211, 4.567, 10.39], [6.567, 9.819, 5.329], [1.208, 6.33, 9.654], [5.456, 3.13, 14.12], [7.968, 6.648, 6.343], [6.613, 5.93, 13.02], [10.433, 0.871, 7.538], [6.603, 4.826, 8.335], [6.55, 7.105, 11.865], [10.237, 1.318, 5.983], [5.906, 10.577, 17.879], [6.633, 1.58, 12.1], [8.225, 1.425, 11.98], [2.303, 5.583, 10.589], [8.426, 7.992, 5.487], [1.526, 5.497, 12.016], [1.694, 1.592, 13.342], [3.906, 7.888, 7.893], [3.581, 6.525, 10.846], [9.047, 0.356, 5.359], [1.273, 0.52, 8.369], [5.052, 3.951, 6.513], [8.095, 9.594, 5.861], [8.754, 8.41, 8.425], [5.717, 3.893, 10.705], [3.965, 8.083, 10.898], [3.101, 2.647, 9.59], [2.573, 0.771, 5.829], [4.541, 2.48, 6.964], [5.128, 10.182, 5.994], [2.754, 8.984, 11.504], [4.384, 7.945, 15.03], [8.978, 8.921, 11.479], [8.098, 7.714, 12.238], [6.692, 4.897, 9.942], [5.338, 8.197, 11.826], [0.49, 4.298, 12.246], [2.774, 4.217, 9.87], [10.918, 1.903, 17.767], [2.347, 10.496, 7.265], [0.913, 1.618, 14.843], [4.578, 6.407, 7.744], [9.272, 3.428, 9.962], [0.096, 3.77, 10.791], [6.5, 6.445, 10.409], [8.744, 1.982, 10.505], [7.896, 7.128, 7.912], [5.435, 1.147, 6.676], [3.135, 2.264, 6.168], [9.962, 4.317, 6.956], [8.54, 10.326, 12.07], [4.354, 2.448, 8.57], [2.32, 7.533, 7.654], [6.473, 6.124, 5.985], [8.878, 5.3, 6.233], [1.109, 0.936, 5.148], [4.187, 8.538, 9.359], [0.96, 6.769, 8.129], [9.624, 3.639, 8.403], [4.681, 8.892, 6.879], [5.628, 5.337, 7.136], [1.788, 1.952, 8.95], [3.78, 10.468, 5.07], [10.574, 8.711, 11.647], [8.602, 0.422, 16.525], [1.112, 10.077, 9.686], [6.534, 5.984, 21.736], [7.788, 2.482, 23.318], [4.079, 0.968, 18.319], [6.73, 6.626, 16.549], [9.257, 5.986, 21.923], [6.534, 2.483, 21.735], [6.496, 0.734, 23.692], [1.924, 2.767, 16.42], [6.495, 7.739, 23.692], [2.651, 0.824, 19.835], [5.86, 4.938, 15.717], [8.315, 9.679, 18.969], [1.242, 4.235, 23.684], [10.373, 7.735, 22.21], [3.883, 4.331, 12.65], [3.025, 4.105, 15.438], [10.602, 0.711, 20.06], [4.029, 7.363, 18.442], [4.982, 2.687, 12.069], [7.79, 9.481, 23.318], [5.639, 2.615, 17.822], [4.009, 2.485, 21.932], [6.537, 9.48, 21.734], [10.371, 4.235, 22.21], [1.242, 0.734, 23.685], [9.042, 2.12, 13.187], [9.258, 9.484, 21.924], [2.76, 2.813, 18.275], [8.226, 3.118, 15.796], [5.121, 7.737, 22.222], [10.711, 9.447, 18.126], [8.938, 7.733, 23.74], [3.683, 4.235, 23.744], [7.737, 7.458, 19.82], [6.495, 4.237, 23.693], [5.428, 4.29, 20.174], [8.936, 4.235, 23.736], [2.533, 9.484, 23.317], [7.912, 4.235, 19.799], [1.241, 7.734, 23.685], [5.643, 5.9, 18.213], [11.072, 4.28, 19.981], [1.319, 2.36, 19.609], [8.46, 5.987, 15.342], [6.611, 2.634, 19.623], [1.284, 5.979, 21.728], [8.287, 1.779, 18.99], [2.535, 5.982, 23.316], [7.79, 5.985, 23.317], [3.419, 9.47, 18.393], [6.07, 8.257, 17.758], [3.335, 1.22, 16.395], [10.372, 0.736, 22.212], [4.006, 9.487, 21.932], [3.682, 0.735, 23.747], [4.007, 5.986, 21.93], [1.281, 2.483, 21.73], [8.938, 0.733, 23.739], [5.122, 0.736, 22.223], [10.532, 7.656, 20.077], [9.208, 7.829, 18.423], [1.645, 9.518, 19.599], [6.914, 9.733, 16.392], [5.123, 4.237, 22.22], [5.204, 7.758, 20.126], [6.339, 2.837, 15.9], [5.946, 0.794, 15.321], [1.283, 9.48, 21.73], [9.254, 2.484, 21.923], [2.535, 2.484, 23.316], [3.681, 7.735, 23.745], [6.418, 9.342, 19.541], [9.764, 4.768, 13.205], [2.78, 5.642, 18.596], [1.194, 0.472, 12.292], [10.655, 6.281, 17.885], [1.256, 6.063, 19.514], [4.121, 6.711, 14.021], [5.454, 0.81, 20.094], [3.552, 1.909, 10.943], [8.35, 5.802, 13.557], [8.298, 8.209, 16.651], [3.308, 1.496, 13.574], [6.042, 8.185, 15.167], [4.343, 4.83, 14.332], [6.831, 5.723, 19.696], [4.149, 0.518, 14.873], [9.553, 5.2, 16.658], [1.303, 3.091, 12.92], [3.956, 7.32, 16.46], [9.477, 0.616, 18.158], [8.169, 5.874, 17.863], [3.686, 9.31, 14.628], [2.453, 7.672, 19.819], [10.684, 3.94, 15.948], [9.71, 2.7, 14.766]]}, "run_times": ["melt and quench of 2 cells with the learned potential PET-MAD, 64 runs (168 atoms): 1,980 to 5,431 s each on 4 vCPUs (AMD EPYC, Intel Xeon).", "r²SCAN relaxation, 128 runs (168 atoms): 87 to 1,129 s each on 16 vCPUs (AMD EPYC, Intel Xeon).", "HSE06 single point, 4 runs (168 atoms): 411 to 964 s each on 16 vCPUs (AMD EPYC, Intel Xeon)."]}